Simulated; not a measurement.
{"formula": "C13H13NO2", "space_group": "Cc", "property": "effective masses", "method": {"name": "r²SCAN+rVV10 without spin–orbit coupling or phonons, as the bare bands' conductivity masses, averaged over each edge's carriers at 300 K", "program": "The DFT code and BoltzTraP2 26.3.1"}, "notes": ["A carrier's mass is the harmonic mean over directions.", "The distance to the next band is the least at one k-point, among the states within 0.1 eV of the edge.", "A density-of-states mass gives the effective density of states at 300 K, and can lie under the conductivity mass where a band isn't parabolic.", "Values are capped at 50 mₑ. A heavier mass is only rough, and the interpolation's noise can make it far too light.", "Coordinates of k are in the reciprocal axes of the conventional cell.", "The remaining notes are on the crystal's structure and ground state.", "In a crystal of molecules, the gap in r²SCAN+rVV10 was typically 35 to 45% narrower than by G₀W₀ in our tests."], "values": {"electron_mass_mₑ": 10, "electron_masses_by_direction_mₑ": {"at 4° from the normal to the bc plane": 3.8, "at 4° from c": 34, "along b": "over 50"}, "electron_density_of_states_mass_mₑ": 15, "effective_density_of_conduction_states_at_300_K_per_cm3": 1.4e+21, "conduction_bottom_at": "near k = (0.11, 1, 0.39)", "distance_to_the_next_conduction_band_eV": 0.0, "hole_mass_mₑ": 15, "hole_masses_by_direction_mₑ": {"at 8° from [101]": 7.3, "at 4° from [10−1]": 22, "along b": "over 50"}, "hole_density_of_states_mass_mₑ": 13, "effective_density_of_valence_states_at_300_K_per_cm3": 1.2e+21, "valence_top_at": "near k = (0.4, 0, −0.22)", "distance_to_the_next_valence_band_eV": 0.01}, "structure": {"cell": {"a": 7.069, "b": 16.252, "c": 8.561, "beta": 101.01}, "sites": [["C", "4a", 0, 0.0382, 0], ["C", "4a", 0.0105, 0.1872, 0.7966], ["C", "4a", 0.0345, 0.4048, 0.9088], ["C", "4a", 0.1502, 0.1199, 0.2715], ["C", "4a", 0.1884, 0.1605, 0.9134], ["C", "4a", 0.1964, 0.0769, 0.0035], ["C", "4a", 0.2146, 0.1378, 0.4319], ["C", "4a", 0.2288, 0.3639, 0.4383], ["C", "4a", 0.2782, 0.0901, 0.1779], ["C", "4a", 0.3067, 0.323, 0.3052], ["C", "4a", 0.4066, 0.1251, 0.5005], ["C", "4a", 0.451, 0.357, 0.6921], ["C", "4a", 0.4703, 0.0777, 0.248], ["H", "4a", 0.014, 0.016, 0.5768], ["H", "4a", 0.043, 0.2403, 0.7286], ["H", "4a", 0.0709, 0.4449, 0.6767], ["H", "4a", 0.1129, 0.162, 0.5004], ["H", "4a", 0.1238, 0.4112, 0.3887], ["H", "4a", 0.1851, 0.4127, 0.9627], ["H", "4a", 0.1543, 0.3175, 0.4961], ["H", "4a", 0.2208, 0.2115, 0.9983], ["H", "4a", 0.2069, 0.2781, 0.2413], ["H", "4a", 0.2873, 0.0339, 0.9531], ["H", "4a", 0.3064, 0.1624, 0.8478], ["H", "4a", 0.4566, 0.1395, 0.625], ["H", "4a", 0.4298, 0.4801, 0.3808], ["O", "4a", 0.3642, 0.2998, 0.7415], ["O", "4a", 0.3938, 0.3739, 0.1998], ["N", "4a", 0.3779, 0.4005, 0.5578]], "relaxed_in": "r²SCAN+rVV10", "starting_structure": "a measured one from the Crystallography Open Database"}, "ground_state": {"method": "r²SCAN+rVV10", "program": "dft", "energy_above_hull_meV_per_atom": 212, "magnetic_order": "none"}, "notes_on_the_results": {"notes": ["Electrons, whose edge lies at a point near k = (0.11, 1, 0.39): 3.79 mₑ at 4° from the normal to the bc plane, 34.0 at 4° from c and 130 along b, with a harmonic mean of 9.97. Their density-of-states mass, with all bands and valleys, is 14.9 mₑ. At the edge's own wavevector, the next band lies 0.05 eV higher. Among the states within 0.1 eV of the edge, that vertical distance falls to zero.", "Holes, whose edge lies at a point near k = (0.4, 0, −0.22): 7.31 mₑ at 8° from [101], 22.2 at 4° from [10−1] and 52 along b, with a harmonic mean of 14.9. Their density-of-states mass, with all bands and valleys, is 13.3 mₑ. At the edge's own wavevector, the next band lies 0.15 eV lower. Among the states within 0.1 eV of the edge, that vertical distance falls to about 0.01 eV."], "on_the_method": {"known_error": "We have no test on crystals of molecules or on bands as narrow as its electrons' and holes', whose masses depend strongly on the functional, and whose real carriers often hop as small polarons."}}, "run_times": {"this_property": ["r²SCAN+rVV10 single point with band energies, 6 runs (58 atoms, 24 k-points): from 19 s (bands at 2 k-points) to 2.2 min (bands at 320 k-points) on 16 vCPUs (Intel Xeon), summing to 7.3 min.", "BoltzTraP2, band interpolation and Boltzmann transport (58 atoms, 6 bands, 391 irreducible k-points): 5 s on 4 vCPUs (AMD EPYC).", "Together these used 2.0 vCPU-hours."]}}